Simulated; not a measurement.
{"formula": "TlCrO3", "space_group": "Pnma", "property": "effective masses", "method": {"name": "r²SCAN+U without spin–orbit coupling or phonons, as the bare bands' conductivity masses, averaged over each edge's carriers at 300 K", "program": "The DFT code and BoltzTraP2 26.3.1"}, "notes": ["A carrier's mass is the harmonic mean over directions.", "The distance to the next band is the least at one k-point, among the states within 0.1 eV of the edge.", "The moments are held in their order, which a real crystal may have lost at 300 K. Another order, even of nearly the same energy, can halve or double a heavy mass.", "These masses can depend strongly on the U, and with the same U two codes differed by a quarter in one of our tests. Real carriers in such a crystal may hop as small polarons, which are left out.", "Coordinates of k are in the reciprocal axes of the conventional cell.", "The remaining notes are on the crystal's structure and ground state.", "In our tests on oxides, the gap in r²SCAN with a U missed measured ones by 0.5 eV on average, and was about as often too wide as too narrow.", "r²SCAN+U can choose the wrong magnetic order, or give one to a crystal that really has none."], "caution": "Some of these results are doubtful; see the notes after them.", "values": {"electron_mass_mₑ": 0.37, "electron_masses_by_direction_mₑ": {"along b": 0.35, "along a": 0.38, "along c": 0.39}, "electron_density_of_states_mass_mₑ": 0.36, "effective_density_of_conduction_states_at_300_K_per_cm3": 5.5e+18, "conduction_bottom_at": "Γ", "distance_to_the_next_conduction_band_of_its_spin_eV": 1.8, "hole_mass_mₑ": 3.1, "hole_masses_by_direction_mₑ": {"along c": 2.3, "along a": 3.0, "along b": 4.8}, "hole_density_of_states_mass_mₑ": 3.1, "effective_density_of_valence_states_at_300_K_per_cm3": 1.4e+20, "valence_top_at": "zone-boundary point k = (0.5, 0, 0.5)", "distance_to_the_next_valence_band_of_its_spin_eV": 0.04}, "structure": {"cell": {"a": 5.43, "b": 7.675, "c": 5.323}, "sites": [["Tl", "4c", 0.0477, 0.25, 0.4853], ["Cr", "4a", 0, 0, 0], ["O", "4c", 0.4525, 0.25, 0.6068], ["O", "8d", 0.2014, 0.5571, 0.699]], "relaxed_in": "r²SCAN+U (U = 1 eV on Cr)", "starting_structure": "a calculated one from the Materials Project"}, "ground_state": {"method": "r²SCAN+U", "program": "dft", "energy_above_hull_meV_per_atom": 50, "magnetic_order": "antiferromagnetic"}, "notes_on_the_results": {"notes": ["The gap of these bands, 0.49 eV, is well under HSE06's, 1.40, but HSE06 can overstate the gaps of such compounds, so either may be the nearer.", "The real crystal may be a metal, without these band edges."], "on_the_method": {"known_error": "We have no test on magnets or on bands as narrow as its holes', whose masses depend strongly on the functional and the U, and whose real carriers often hop as small polarons."}}, "run_times": {"this_property": ["r²SCAN+U single point with band energies, 6 runs (20 atoms, 200 k-points, spin-polarised): from 26 s (bands at 78 k-points) to 45 s (bands at 294 k-points) on 16 vCPUs (AMD EPYC), summing to 3.7 min.", "BoltzTraP2, band interpolation and Boltzmann transport (20 atoms, 10 bands, 618 irreducible k-points): 30 s on 4 vCPUs (Intel Xeon).", "Together these used 61 vCPU-minutes."]}}